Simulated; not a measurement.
{"formula": "Ba(BF4)(PF6)", "space_group": "P-62m", "property": "relaxed structure and formation energy", "method": {"name": "r²SCAN", "program": "dft", "known_error": "On oxides and halides in our tests, it missed measured formation enthalpies by 0.07 eV per atom and volumes by 1% on average. Its competing phases and elements may have used any of our builds. Put on one zero, their energies agreed within 0.13 meV per atom in nine of ten, but about one magnetic run in fifty ended in another state."}, "notes": ["A learned potential took the relaxation's first steps, and DFT finished it. No distortion of lower symmetry was looked for, except any that an order of spins or orbitals brings, so the crystal may be unstable against one.", "The hull is built from a list of measured and predicted phases of these elements, in the same method. Most of those were relaxed by a learned potential and then loosely by DFT, which in a few left the potential's cell as it was.", "A label such as Ba1 counts that element's sites, in the structure's order.", "Our list of phases has no other structure of this formula, so none was compared.", "The gap of a halide in r²SCAN is typically 25 to 35% too narrow, by our tests."], "values": {"formation_energy_eV_per_atom": -3.304, "energy_above_hull_meV_per_atom": 0, "cohesive_energy_eV_per_atom": 4.87, "band_gap_eV": 8.59, "gap_is_direct": true, "least_direct_gap_eV": 8.59, "density_g_per_cm3": 3.18, "volume_Å3_per_atom": 14.84, "magnetic_order": "none", "dimensions_of_bonding": 3, "is_polar": false, "nearest_neighbours_Å": {"B–F": 1.39, "P–F": 1.59, "Ba–F": 2.59}, "neighbours": {"Ba1": "9 F (6 at 2.64 and 3 at 2.94 Å) [BaF₉ tricapped trigonal prism]", "Ba2": "9 F (3 at 2.59 and 6 at 2.76 Å) [BaF₉ tricapped trigonal prism]", "B": "4 F (2 at 1.39 and 2 at 1.40 Å)", "P": "6 F (1 at 1.59, 1 at 1.61 and 4 at 1.63 Å)", "F1": "1 P at 1.59 Å", "F2 and F5": "1 P at 1.61 to 1.63 Å and 1 Ba at 2.76 to 2.94 Å", "F3 and F4": "1 B at 1.39 to 1.40 Å and 1 Ba at 2.59 to 2.64 Å"}, "lowest_mixture_of_other_formulas": [{"formula": "Ba(PF6)2", "space_group": "P1", "share_of_atoms": 0.577, "formation_energy_eV_per_atom": -3.138, "structure_is_by_analogy": true}, {"formula": "Ba(BF4)2", "space_group": "C2/m", "share_of_atoms": 0.423, "formation_energy_eV_per_atom": -3.502, "structure_is_from": "the Materials Project"}], "energy_above_that_mixture_meV_per_atom": -13}, "structure": {"cell": {"a": 10.407, "c": 6.171}, "sites": [["Ba", "1a", 0, 0, 0], ["Ba", "2d", "1/3", "2/3", 0.5], ["B", "3g", 0.2486, 0, 0.5], ["P", "3f", 0.5623, 0, 0], ["F", "3f", 0.4098, 0, 0], ["F", "3f", 0.7174, 0, 0], ["F", "6i", 0.1717, 0, 0.3148], ["F", "6k", 0.1264, 0.39, 0.5], ["F", "12l", 0.1276, 0.6276, 0.1861]], "relaxed_in": "r²SCAN", "before_relaxation": {"source": "a calculated one from the Materials Project", "space_group": "P-62m", "cell": {"a": 10.546, "c": 6.307}, "sites": [["Ba", "1a", 0, 0, 0], ["Ba", "2d", "1/3", "2/3", 0.5], ["B", "3g", 0.2477, 0, 0.5], ["P", "3f", 0.561, 0, 0], ["F", "3f", 0.4085, 0, 0], ["F", "3f", 0.7158, 0, 0], ["F", "6i", 0.171, 0, 0.3169], ["F", "6k", 0.1264, 0.3891, 0.5], ["F", "12l", 0.1276, 0.6262, 0.1846]]}}, "notes_on_the_results": {"notes": ["Through its 9 F, Ba1 shares corners with 6 B and 3 P. Through its 9 F, Ba2 shares corners with 3 B and 6 P. Through its 4 F, B shares corners with 4 Ba. Through its 6 F, P shares corners with 5 Ba.", "The formation energy is relative to bcc Ba, α-rhombohedral B, black P (measured enthalpies usually start from red P or else from white P, which lies higher) and F₂ molecules.", "The relaxed crystal is itself among the listed phases, one from the Materials Project, and the Materials Project or the COD lists a sample in its space group.", "No moments survive from a start with parallel spins.", "The band gap is direct, at Γ."]}, "run_times": {"relaxation_and_ground_state": ["The learned potential PET-MAD, first guess at the structure, which DFT may not use (39 atoms): 18 s on 4 vCPUs (AMD EPYC).", "r²SCAN single point, 2 runs (39 atoms): 19 s (96 k-points) and 24 s (36 k-points, spin-polarised) on 16 vCPUs (AMD EPYC).", "r²SCAN relaxation (39 atoms, 36 k-points, 4 steps): 17 s on 16 vCPUs (AMD EPYC).", "r²SCAN single point with band energies (39 atoms, 36 k-points, bands at 32 k-points): 34 s on 16 vCPUs (AMD EPYC).", "r²SCAN single point with band energies (39 atoms, 36 k-points, bands at 3 k-points): 39 s on 4 vCPUs (AMD EPYC).", "Together these used 29 vCPU-minutes."]}}